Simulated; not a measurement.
{"formula": "Th2Se5", "space_group": "Pbcn", "property": "point defect", "of": {"defect": "As on Se's site", "site": ["Se", "8d", 0.1325, 0.3927, 0.1162]}, "method": {"name": "DD-RSH-CAM supercell at one k-point, with the atoms held where r²SCAN left them after a search in PBEsol, and corrected for its size", "program": "VASP 6.6.1, with our DFT code for the band gap and the permittivities, and pydefect 0.10.1 for the correction", "known_error": "Four deep acceptors' levels were 0.4 to 1.2 eV deeper than measured."}, "notes": ["Only the nearest neighbours are listed, so longer bonds may be left out.", "A shallow level's depth isn't the hybrid's own, since the model takes its mass and permittivity from the study in r²SCAN."], "caution": "Some of these results are doubtful; see the notes after them.", "structure": {"cell": {"a": 8.029, "b": 10.722, "c": 8.041}, "sites": [["Th", "8d", 0.262, 0.1471, -0.0129], ["Se", "4c", 0, 0.7496, 0.25], ["Se", "8d", 0.11, 0.1021, 0.3596], ["Se", "8d", 0.1325, 0.3927, 0.1162]], "relaxed_in": "r²SCAN", "starting_structure": "a measured one from the Crystallography Open Database"}, "values": {"host_band_gap_eV": 1.27, "stable_charges": [0, -1], "transition_levels": [{"charges": "0/-1", "above_valence_band_eV": 0.0, "below_conduction_band_eV": 1.27, "kind": "shallow acceptor"}]}, "ground_state": {"method": "r²SCAN", "program": "our DFT code", "energy_above_hull_meV_per_atom": 0, "magnetic_order": "none"}, "notes_on_the_results": {"notes": ["Charges from +3 to −1 were calculated, in a supercell of 56 atoms whose images lie 11.4 Å apart. There, at one mean-value k-point, away from Γ, VASP relaxed 18 defect structures with PBEsol, and then, with r²SCAN, the best at each charge that the defect held. A relaxation stops, often at its first step in the second functional, once it is predicted to gain under 4 meV more in the first or 8 meV in the second, and that gain is counted. One that runs out of steps may have up to 50 meV left. The size correction (after Kumagai and Oba) uses a static permittivity of 19 to 90 by axis. Of three sites it is on the one that is lowest at a charge of −1, by 0.00 and 0.81 eV in PBEsol. Its other charges were started only there, and on another site its levels may differ.", "VASP then ran DD-RSH-CAM on two of the defect's structures and on the perfect cell, with the atoms held. Those are the states that were stable in r²SCAN or might become so, and the hybrid hasn't tested any other charge. The valence-band top is the perfect cell's highest level, moved by r²SCAN's step from its k-point to the true top, and the gap of 1.3 eV is DD-RSH-CAM's by our DFT code. These values leave out spin–orbit coupling, which narrows the ground state's gap by 0.03 eV. DD-RSH-CAM's share of exact exchange falls from 100% at short range to 5% at long range, which is the inverse of the crystal's electronic permittivity, and is half way between at 0.4 Å. Where a band edge is made of f levels, DD-RSH-CAM's gap can be far too wide. In our tests of CeO₂ and ThO₂, whose f shells are empty, it is 5.0 and 7.3 eV, where HSE06 gives 3.6 and 6.1.", "As the Fermi level rises through the gap, the defect's charge goes from 0 to −1. (0/−1) is shallow: no deeper state of its hole was found, and a hydrogen-like model with a calculated band mass of 0.25 free-electron masses binds it by under 0.01 eV. No positive state was found to be stable in the gap.", "Counting from the valence-band top, the study from r²SCAN's energies, in HSE06's gap of 1.4 eV, has (0/−1) shallow, under 0.01 eV from the valence-band top by a hydrogen-like model.", "At a charge of −1, it has 4 Se at 2.61 to 3.58 Å and 4 Th at 3.03 to 3.14 Å, where Se had 4 Se at 2.92 to 3.50 Å and 4 Th at 3.02 to 3.13 Å.", "Much of the conduction-band bottom lies on Th, whose 5f levels r²SCAN misplaces, so the defect's levels are less sure than usual.", "The remaining notes are on the crystal's structure and ground state.", "At its size, the gap in r²SCAN is typically 20 to 40% too narrow, by our tests, and can be under half the real one."]}, "run_times": {"this_property": ["Our DFT code, r²SCAN DFPT permittivity and Born charges with their ground state (28 atoms, 36 k-points, 800-point k-mesh for the field's response in a reduced basis): 13 min on 32 vCPUs (AMD EPYC).", "Our DFT code, RPA@r²SCAN dielectric matrix at one q-point with its ground state (28 atoms, 1 k-point, 2,888 empty bands, 100 eV screening cutoff): 1.9 min on 16 vCPUs (AMD EPYC).", "Our DFT code, DD-RSH-CAM single point (28 atoms, 24 k-points): 5.9 min on 32 vCPUs (AMD EPYC).", "Our DFT code, DD-RSH-CAM's screened stand-in single point with band energies (28 atoms, 24 k-points, bands at 4 k-points): 12 min on 32 vCPUs (Intel Xeon).", "Our DFT code, r²SCAN single point (28 atoms, 3×3×3 k-mesh): 20 s on 4 vCPUs (Intel Xeon).", "Our DFT code, r²SCAN single point (28 atoms, 72 k-points): 17 s on 16 vCPUs (AMD EPYC).", "Our DFT code, HSE06 single point with band energies (28 atoms, 24 k-points, bands at 4 k-points): 80 min on 32 vCPUs (Intel Xeon).", "Our DFT code, r²SCAN single point with band energies (28 atoms, 36 k-points, bands at 4 k-points): 14 s on 16 vCPUs (AMD EPYC).", "Our DFT code, r²SCAN DFPT Γ-point phonons, permittivity and Born charges with their ground state (28 atoms, 36 k-points, 800-point k-mesh for the field's response in a reduced basis): 44 min on 32 vCPUs (Intel Xeon).", "pydefect, finite-size charge corrections, 31 runs: 2 to 5 s each on 4 vCPUs, summing to 94 s.", "Its runs, timed or not, include those on the perfect crystal, and the semilocal search for the defect's structures."]}}